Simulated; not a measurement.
{"formula": "SrCo2GeAs", "space_group": "I4mm", "property": "electric field gradients and quadrupole couplings", "method": {"name": "r²SCAN", "program": "dft", "known_error": "In our tests on 74 crystals, none a known magnet or with a U, 83 quadrupole couplings lay typically 10% from the measured ones, but small ones can be far off, and in four salts with nearly degenerate d orbitals Fe's Mössbauer splittings were mostly 1.6 to 3 times too large."}, "notes": ["The gradients are for atoms at rest. Vzz is the tensor's principal value of largest size. A coupling is the size of eQVzz/h, for the isotope's tabulated quadrupole moment Q (Stone, IAEA, INDC(NDS)-0833, 2021).", "The gradients are those of the magnetic state, whose order, uneven filling of the orbitals or slight distortion can give a site a gradient or an asymmetry that the structure's symmetry forbids. Where it makes a site's atoms differ, the largest is given. An NQR line leaves out the hyperfine field of that order, which would split it.", "The remaining notes are on the crystal's structure and ground state.", "r²SCAN puts the magnetic metals Cr, Fe and Co too low in energy beside many of their compounds, so one that has been made can seem unstable, most of all where that element is among its competing phases.", "r²SCAN can give a metal moments that are too large, or that the real one lacks, and can choose the wrong order."], "caution": "Some of these results are doubtful; see the notes after them.", "values": {"sites": {"Sr": {"Vzz_1e21_V_per_m2": -3.0, "asymmetry": 0.2, "isotope": "87Sr", "quadrupole_coupling_size_MHz": 22.1, "highest_NQR_line_MHz": 3.68}, "Co": {"Vzz_1e21_V_per_m2": -2.87, "asymmetry": 0.43, "isotope": "59Co", "quadrupole_coupling_size_MHz": 29.1, "highest_NQR_line_MHz": 6.12}, "Ge": {"Vzz_1e21_V_per_m2": 11.2, "asymmetry": 0.13, "isotope": "73Ge", "quadrupole_coupling_size_MHz": 53.0, "highest_NQR_line_MHz": 8.83}, "As": {"Vzz_1e21_V_per_m2": 8.52, "asymmetry": 0.07, "Vzz_axis": "along c", "isotope": "75As", "quadrupole_coupling_size_MHz": 64.1, "highest_NQR_line_MHz": 32.1}}}, "structure": {"cell": {"a": 4.044, "c": 10.887}, "sites": [["Sr", "2a", 0, 0, 0], ["Co", "4b", 0, 0.5, 0.2473], ["Ge", "2a", 0, 0, 0.3531], ["As", "2a", 0, 0, 0.6417]], "relaxed_in": "r²SCAN", "starting_structure": "a calculated one from the Open Quantum Materials Database"}, "ground_state": {"method": "r²SCAN", "program": "dft", "energy_above_hull_meV_per_atom": 80, "magnetic_order": "antiferromagnetic"}, "notes_on_the_results": {"notes": ["By Löwdin's projections, As's p orbital along the axis of Vzz holds 1.18 electrons, and the two across it 1.30 each on average. These counts move charge from anions to cations, so they compare only between sites with like neighbours, and to about 0.03 electron. In our tests an imbalance of under 0.2 electron followed the gradient poorly.", "At Sr, Co and Ge, a coarser mesh of k-points may change the gradient by up to a quarter, or by 0.04 × 10²¹ V/m² where it is small.", "The remaining notes are on the crystal's structure and ground state.", "In its magnetic order, a distortion strains the crystal by up to 1.4%, which is averaged out in the structure that is given."]}, "run_times": {"this_property": ["r²SCAN single point with electric field gradients, 2 runs (10 atoms, spin-polarised): 1.8 min (1,024 k-points) and 3.1 min (2,376 k-points) on 16 vCPUs (AMD EPYC).", "r²SCAN single point (10 atoms, 576 k-points, spin-polarised): 84 s on 16 vCPUs (AMD EPYC).", "Together these used 1.7 vCPU-hours."]}}